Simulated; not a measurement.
{"material": "amorphous Zr₀.₈Ta₀.₂O₂.₁ on monolayer WS₂", "family": "amorphous insulators on monolayer channels", "design": {"channel": "WS2", "host": "Zr", "guest": "Ta", "share": 0.2, "nitrogen": 0}, "what": "one periodic stack of amorphous Zr₀.₈Ta₀.₂O₂.₁ and monolayer WS₂, with two interfaces", "formula": "Ta8W12Zr32H8O88S24", "method": "A stack is periodic, with one perfect trigonal prismatic sheet of 12 formula units between the two faces of a film of the insulator. The film was melted and quenched alone by the learned potential PET-MAD, with every mass set to 25 u, and four hydrogens on each face, which extra anions balance (two H₂O in an oxide). Restraints kept it within 21 Å, the anions apart, and each hydrogen on an anion near its face. That potential, with D3's dispersion, laid the sheet on the film and set the stack's height. Then r²SCAN+rVV10 relaxed its atoms for up to about eight steps at Γ, and r²SCAN at one other k-point lined up the sheet and the film's middle by the potentials at their atoms. The insulator's edges are medians over 6 cells of the glass alone, which PET-MAD quenched and r²SCAN relaxed. They are from PBE0 with 1/ε∞ of exact exchange, in one snapshot of PET-MAD's zero-point and 300 K vibrations. The sheet is cut from the 2H crystal, as r²SCAN+rVV10 relaxes that. Its edges are the free sheet's in HSE06, each moved as spin–orbit coupling moves r²SCAN's. The code is our DFT code, but for the crystal, the spin–orbit shifts and the glass's ε∞, which are VASP's.", "check_against_measurements": {"summary": "This method failed its check, against 20 barriers for holes by photoemission on MoS₂ and WS₂ of one or more layers. A change of insulator was 1.31 eV off (root mean square), where 0.5 was allowed and predicting no change gives 1.28. The values were 1.0 eV off, and the worst, one each of TiO₂ and ZnO, 2.5 eV. Three changes of channel on silica were 0.95 eV off, against 0.57. Six conduction edges by internal photoemission were from 0.4 eV too low to 1.4 eV too high. These figures are from before hydrogen was tethered to the anions in the melt. The channel's gap, which the barrier for electrons subtracts, is unchecked, as are the density, the permittivity and the bonds.", "properties": {}}, "caveats": ["The barriers rest on the dipoles of the film's faces, which the potential and the assumed amount of hydrogen set, and the standard errors leave that out. The potential feels no long-range field, and nothing keeps a film unpolarised. So a stack's barriers are for the film's middle, between faces whose own can differ by 2 eV. An insulator that is grown on a sheet may meet it quite differently, and its screening of the sheet's gap isn't included.", "A stack has a gap if r²SCAN gives it over 0.3 eV at its one k-point. The others are averaged in, and the mean is unsound if they are the majority.", "By our own rule, a cell is partly crystallised if its cations' strongest Bragg peak is over half a perfect crystal's. Glassy ones have 0.15 to 0.4 of it, and some lie between.", "The hybrid's gaps of these glasses can miss those of real films by about 2 eV either way. Silica's is 9.9 eV against a measured 8.9 (Afanas'ev and Stesmans, 2000).", "The quick quench leaves defects in some films, such as molecules of water, or silicon with under four anions."], "against_photoemission": "This very pair wasn't compared. In the check's ZrO₂ on monolayer WS₂, the barrier for holes is 0.57 eV below one group's measured value. This design may miss by another amount.", "this_stack": {"electron_barrier_ev": 0.959, "hole_barrier_ev": 2.5, "r2scan_gap_at_one_k_point_ev": 2.441}, "mean_of_all_stacks": {"electron_barrier_ev": 1.223, "hole_barrier_ev": 2.236, "percent_with_a_gap": 100.0}, "partly_crystallised": false, "strongest_bragg_peak_of_the_cations": 0.223, "closest_pair_across_without_hydrogen": {"atoms": "S–O", "angstrom": 2.95}, "hydrogens_on_no_anion": 0, "oxygens_with_two_or_more_hydrogens": 0, "quench_ps": 13.8, "structure_from_learned_potential": {"lattice_angstrom": [[10.97, 0.0, 0.0], [-5.485, 9.5, 0.0], [0.0, 0.0, 26.447]], "sites_fractional": [["W", 0.1719, 0.6548, 0.0565], ["S", 0.8384, 0.3214, 0.9972], ["S", 0.8382, 0.3206, 0.1155], ["W", 0.3393, 0.9879, 0.056], ["S", 0.0058, 0.6548, 0.9975], ["S", 0.0058, 0.6549, 0.1158], ["W", 0.1721, 0.1548, 0.0562], ["S", 0.8392, 0.8201, 0.9979], ["S", 0.8393, 0.8212, 0.1156], ["W", 0.3389, 0.4872, 0.0567], ["S", 0.0048, 0.1533, 0.997], ["S", 0.0049, 0.1541, 0.1153], ["W", 0.5045, 0.8193, 0.0566], ["S", 0.1724, 0.4882, 0.9976], ["S", 0.1711, 0.4872, 0.115], ["W", 0.5056, 0.3209, 0.0564], ["S", 0.1715, 0.9872, 0.9974], ["S", 0.173, 0.9885, 0.115], ["W", 0.6718, 0.6539, 0.0568], ["S", 0.3394, 0.3215, 0.9972], ["S", 0.3389, 0.3208, 0.1155], ["W", 0.8396, 0.9872, 0.0563], ["S", 0.5047, 0.6531, 0.998], ["S", 0.5052, 0.6542, 0.1159], ["W", 0.6721, 0.1556, 0.0563], ["S", 0.3394, 0.8203, 0.9976], ["S", 0.3391, 0.822, 0.1154], ["W", 0.839, 0.4877, 0.0567], ["S", 0.5056, 0.1542, 0.997], ["S", 0.5049, 0.1542, 0.1152], ["W", 0.0056, 0.8207, 0.0566], ["S", 0.6729, 0.4883, 0.9979], ["S", 0.6719, 0.4877, 0.1158], ["W", 0.0043, 0.3201, 0.0562], ["S", 0.6717, 0.9871, 0.9979], ["S", 0.672, 0.988, 0.1147], ["Zr", 0.9019, 0.6347, 0.7556], ["O", 0.0884, 0.2269, 0.7759], ["O", 0.0411, 0.9579, 0.6117], ["Ta", 0.2627, 0.3131, 0.4808], ["O", 0.4881, 0.2575, 0.8655], ["Zr", 0.5819, 0.2671, 0.7021], ["O", 0.9811, 0.5126, 0.5263], ["O", 0.4648, 0.4422, 0.3189], ["O", 0.6607, 0.7883, 0.9084], ["O", 0.8228, 0.9496, 0.8344], ["Zr", 0.5353, 0.7377, 0.5713], ["O", 0.8821, 0.9586, 0.3965], ["O", 0.3839, 0.4906, 0.4169], ["Zr", 0.6527, 0.8487, 0.2887], ["Zr", 0.7708, 0.1053, 0.552], ["O", 0.9644, 0.7944, 0.8878], ["O", 0.1718, 0.3103, 0.3376], ["O", 0.742, 0.6975, 0.4186], ["O", 0.7836, 0.0179, 0.6228], ["O", 0.5097, 0.8656, 0.7368], ["O", 0.3298, 0.9422, 0.8026], ["Zr", 0.8667, 0.9023, 0.6622], ["O", 0.7909, 0.2441, 0.4898], ["Zr", 0.8203, 0.6982, 0.5389], ["O", 0.6223, 0.178, 0.5684], ["Zr", 0.3863, 0.3421, 0.5956], ["Zr", 0.0702, 0.7009, 0.6494], ["Zr", 0.9121, 0.3528, 0.6666], ["Zr", 0.7756, 0.755, 0.8563], ["O", 0.6566, 0.7241, 0.689], ["O", 0.0563, 0.8201, 0.4013], ["Zr", 0.7729, 0.3971, 0.5622], ["O", 0.9383, 0.8196, 0.7881], ["O", 0.6978, 0.4913, 0.7307], ["Zr", 0.6394, 0.9937, 0.6838], ["O", 0.0248, 0.9714, 0.3243], ["Ta", 0.1092, 0.8495, 0.842], ["Ta", 0.3384, 0.4887, 0.349], ["O", 0.2148, 0.1922, 0.5365], ["O", 0.9939, 0.8498, 0.5105], ["O", 0.4559, 0.6726, 0.3138], ["O", 0.2376, 0.0396, 0.236], ["O", 0.5594, 0.8622, 0.4299], ["Zr", 0.7313, 0.8742, 0.4522], ["O", 0.2647, 0.6827, 0.6813], ["Zr", 0.2475, 0.2979, 0.7296], ["O", 0.6122, 0.4573, 0.5818], ["O", 0.643, 0.7066, 0.5049], ["O", 0.3541, 0.1345, 0.5989], ["Zr", 0.6765, 0.497, 0.3241], ["Zr", 0.4649, 0.1912, 0.3926], ["O", 0.7378, 0.5092, 0.4982], ["Zr", 0.4453, 0.9966, 0.5884], ["Ta", 0.895, 0.7938, 0.3677], ["Zr", 0.2306, 0.0013, 0.3067], ["Zr", 0.0931, 0.6567, 0.3825], ["O", 0.8914, 0.6241, 0.3425], ["O", 0.2594, 0.1391, 0.3646], ["O", 0.7528, 0.0462, 0.309], ["O", 0.84, 0.014, 0.5053], ["O", 0.8873, 0.2959, 0.5911], ["O", 0.2374, 0.6324, 0.2229], ["O", 0.203, 0.4089, 0.5854], ["O", 0.2188, 0.8744, 0.6098], ["O", 0.1301, 0.1589, 0.4391], ["Ta", 0.1458, 0.5124, 0.5401], ["Zr", 0.956, 0.0232, 0.7782], ["O", 0.5069, 0.8607, 0.6236], ["Zr", 0.367, 0.1396, 0.8034], ["O", 0.6209, 0.5401, 0.886], ["Zr", 0.5105, 0.6789, 0.749], ["O", 0.1559, 0.0395, 0.8248], ["O", 0.1005, 0.547, 0.6143], ["Ta", 0.8376, 0.2812, 0.4208], ["Zr", 0.1633, 0.9831, 0.5488], ["Zr", 0.6882, 0.5658, 0.6517], ["O", 0.7494, 0.3936, 0.645], ["O", 0.3631, 0.5078, 0.7091], ["O", 0.3925, 0.3521, 0.7875], ["O", 0.5638, 0.9283, 0.5328], ["O", 0.2326, 0.8636, 0.8961], ["O", 0.145, 0.397, 0.4855], ["O", 0.9465, 0.214, 0.3938], ["O", 0.6243, 0.6468, 0.7987], ["O", 0.3369, 0.1518, 0.7262], ["O", 0.2405, 0.2454, 0.6528], ["O", 0.3277, 0.6792, 0.5353], ["Zr", 0.5815, 0.5058, 0.4573], ["Zr", 0.3133, 0.7282, 0.2852], ["O", 0.9415, 0.4713, 0.4107], ["O", 0.3231, 0.9523, 0.5231], ["O", 0.6865, 0.8306, 0.2178], ["O", 0.8048, 0.9842, 0.7219], ["O", 0.503, 0.3779, 0.6658], ["O", 0.2083, 0.5752, 0.3427], ["O", 0.7375, 0.7265, 0.3155], ["Ta", 0.0685, 0.1333, 0.3727], ["O", 0.8087, 0.5557, 0.8222], ["O", 0.9798, 0.54, 0.7054], ["O", 0.6889, 0.3494, 0.2916], ["O", 0.4199, 0.0246, 0.4296], ["O", 0.8941, 0.7224, 0.6809], ["O", 0.4417, 0.099, 0.3212], ["Zr", 0.6016, 0.4426, 0.8137], ["O", 0.1667, 0.8465, 0.7062], ["O", 0.4174, 0.2866, 0.4531], ["O", 0.8868, 0.6183, 0.5942], ["O", 0.1951, 0.8034, 0.3177], ["Zr", 0.2173, 0.0339, 0.6654], ["O", 0.7491, 0.2044, 0.7047], ["O", 0.1009, 0.3659, 0.6863], ["O", 0.6745, 0.2039, 0.3814], ["O", 0.2272, 0.7113, 0.4385], ["Ta", 0.2522, 0.5191, 0.6516], ["O", 0.4229, 0.4545, 0.5184], ["O", 0.6201, 0.4165, 0.394], ["O", 0.5755, 0.2506, 0.7782], ["O", 0.4946, 0.0686, 0.6669], ["O", 0.3359, 0.6492, 0.7862], ["O", 0.6563, 0.1572, 0.2187], ["O", 0.4373, 0.5686, 0.6168], ["O", 0.0489, 0.0187, 0.7059], ["O", 0.7326, 0.752, 0.5978], ["O", 0.4953, 0.9077, 0.2749], ["Zr", 0.6342, 0.1366, 0.2928], ["Zr", 0.2857, 0.7771, 0.7549], ["Zr", 0.3989, 0.8636, 0.469], ["O", 0.094, 0.6998, 0.7987], ["H", 0.6881, 0.8881, 0.1901], ["H", 0.6249, 0.075, 0.198], ["H", 0.2052, 0.5766, 0.1926], ["H", 0.2438, 0.0577, 0.2004], ["H", 0.5465, 0.5526, 0.8997], ["H", 0.3247, 0.8804, 0.8874], ["H", 0.4583, 0.28, 0.8966], ["H", 0.6764, 0.8822, 0.905]]}, "structure_after_r2scan": {"lattice_angstrom": [[10.97, 0.0, 0.0], [-5.485, 9.5, 0.0], [0.0, 0.0, 26.447]], "sites_fractional": [["W", 0.1681, 0.6364, 0.0553], ["S", 0.8344, 0.303, 0.9959], ["S", 0.8349, 0.3028, 0.115], ["W", 0.335, 0.9693, 0.0549], ["S", 0.0014, 0.636, 0.9959], ["S", 0.0019, 0.6361, 0.115], ["W", 0.1675, 0.1361, 0.0553], ["S", 0.8347, 0.8015, 0.9965], ["S", 0.8351, 0.8021, 0.1149], ["W", 0.3348, 0.4689, 0.0557], ["S", 0.0007, 0.1352, 0.9957], ["S", 0.0011, 0.1356, 0.1148], ["W", 0.5006, 0.8013, 0.0554], ["S", 0.1679, 0.469, 0.9962], ["S", 0.167, 0.4685, 0.1143], ["W", 0.5012, 0.3023, 0.0556], ["S", 0.1672, 0.9693, 0.9961], ["S", 0.1685, 0.9696, 0.1142], ["W", 0.6677, 0.6355, 0.0558], ["S", 0.335, 0.3028, 0.996], ["S", 0.3344, 0.3019, 0.1149], ["W", 0.8353, 0.9688, 0.0554], ["S", 0.5004, 0.6343, 0.9964], ["S", 0.5008, 0.6354, 0.1152], ["W", 0.668, 0.1374, 0.0555], ["S", 0.3353, 0.802, 0.9959], ["S", 0.3349, 0.8034, 0.1146], ["W", 0.8353, 0.4693, 0.0557], ["S", 0.5014, 0.1363, 0.9957], ["S", 0.5002, 0.1355, 0.1147], ["W", 0.0011, 0.802, 0.0555], ["S", 0.6686, 0.469, 0.9966], ["S", 0.668, 0.4687, 0.1151], ["W", 0.0001, 0.3016, 0.0552], ["S", 0.6679, 0.9701, 0.9967], ["S", 0.6677, 0.9696, 0.114], ["Zr", 0.9044, 0.6442, 0.755], ["O", 0.0924, 0.2374, 0.7759], ["O", 0.0447, 0.9632, 0.6126], ["Ta", 0.2642, 0.3175, 0.4809], ["O", 0.4878, 0.2667, 0.8658], ["Zr", 0.5846, 0.2757, 0.7023], ["O", 0.9839, 0.5212, 0.5254], ["O", 0.463, 0.4374, 0.321], ["O", 0.6601, 0.7968, 0.9069], ["O", 0.8276, 0.9591, 0.8346], ["Zr", 0.5397, 0.7472, 0.5724], ["O", 0.8849, 0.9602, 0.3979], ["O", 0.3837, 0.4927, 0.417], ["Zr", 0.6513, 0.8466, 0.2886], ["Zr", 0.7731, 0.1138, 0.5529], ["O", 0.9678, 0.8039, 0.8871], ["O", 0.1685, 0.3092, 0.338], ["O", 0.7408, 0.7018, 0.4194], ["O", 0.7856, 0.0254, 0.623], ["O", 0.511, 0.8724, 0.7371], ["O", 0.3311, 0.9507, 0.8015], ["Zr", 0.8699, 0.9106, 0.6628], ["O", 0.7899, 0.2541, 0.4915], ["Zr", 0.8217, 0.7044, 0.5396], ["O", 0.6248, 0.1855, 0.5699], ["Zr", 0.389, 0.3491, 0.5953], ["Zr", 0.0708, 0.7091, 0.6483], ["Zr", 0.9133, 0.3608, 0.6666], ["Zr", 0.778, 0.7635, 0.8566], ["O", 0.6572, 0.7332, 0.6893], ["O", 0.0548, 0.8202, 0.4018], ["Zr", 0.7743, 0.4037, 0.5615], ["O", 0.9413, 0.8288, 0.7877], ["O", 0.6999, 0.4993, 0.7299], ["Zr", 0.6411, 0.0005, 0.6847], ["O", 0.0236, 0.9708, 0.3251], ["Ta", 0.1118, 0.858, 0.8414], ["Ta", 0.3367, 0.4866, 0.3492], ["O", 0.2168, 0.199, 0.5372], ["O", 0.994, 0.8571, 0.5111], ["O", 0.4537, 0.6678, 0.3123], ["O", 0.2327, 0.0274, 0.2364], ["O", 0.5598, 0.8676, 0.4307], ["Zr", 0.7318, 0.8798, 0.4528], ["O", 0.266, 0.6902, 0.6805], ["Zr", 0.2496, 0.3054, 0.7291], ["O", 0.616, 0.4678, 0.5817], ["O", 0.6444, 0.7137, 0.5059], ["O", 0.356, 0.1412, 0.599], ["Zr", 0.6776, 0.4966, 0.3238], ["Zr", 0.4654, 0.1944, 0.3928], ["O", 0.7392, 0.5156, 0.4985], ["Zr", 0.4475, 0.0038, 0.589], ["Ta", 0.8936, 0.7945, 0.368], ["Zr", 0.2291, 0.9995, 0.3076], ["Zr", 0.0927, 0.6581, 0.3833], ["O", 0.8911, 0.6248, 0.3429], ["O", 0.2569, 0.1377, 0.3658], ["O", 0.7503, 0.0425, 0.3111], ["O", 0.8401, 0.0232, 0.505], ["O", 0.8912, 0.3049, 0.5907], ["O", 0.2321, 0.6235, 0.2242], ["O", 0.205, 0.4174, 0.5851], ["O", 0.2222, 0.8816, 0.6097], ["O", 0.1313, 0.1609, 0.4405], ["Ta", 0.1479, 0.5204, 0.5394], ["Zr", 0.9602, 0.0334, 0.7787], ["O", 0.5091, 0.8681, 0.6249], ["Zr", 0.3699, 0.1483, 0.8037], ["O", 0.6232, 0.5494, 0.8861], ["Zr", 0.5099, 0.6842, 0.7494], ["O", 0.1588, 0.0485, 0.8241], ["O", 0.1014, 0.5534, 0.6138], ["Ta", 0.8372, 0.2831, 0.4221], ["Zr", 0.1655, 0.9895, 0.549], ["Zr", 0.6884, 0.573, 0.6521], ["O", 0.7516, 0.4013, 0.6446], ["O", 0.3644, 0.5149, 0.7084], ["O", 0.3969, 0.3624, 0.7864], ["O", 0.5649, 0.9363, 0.5341], ["O", 0.2361, 0.8719, 0.895], ["O", 0.1486, 0.4041, 0.4855], ["O", 0.9465, 0.214, 0.3969], ["O", 0.6263, 0.6554, 0.7985], ["O", 0.3411, 0.1609, 0.7262], ["O", 0.2433, 0.2542, 0.6519], ["O", 0.3307, 0.6872, 0.5358], ["Zr", 0.5828, 0.5099, 0.4573], ["Zr", 0.3111, 0.725, 0.2854], ["O", 0.9406, 0.4721, 0.4105], ["O", 0.3245, 0.9588, 0.5235], ["O", 0.6881, 0.832, 0.2182], ["O", 0.8085, 0.9937, 0.7222], ["O", 0.5042, 0.3842, 0.6654], ["O", 0.2097, 0.5774, 0.3441], ["O", 0.7382, 0.727, 0.3158], ["Ta", 0.0685, 0.1333, 0.3741], ["O", 0.8105, 0.5677, 0.8217], ["O", 0.9819, 0.5487, 0.7047], ["O", 0.6872, 0.3458, 0.2932], ["O", 0.4178, 0.027, 0.4297], ["O", 0.8952, 0.7306, 0.6806], ["O", 0.4396, 0.0986, 0.3219], ["Zr", 0.6032, 0.4508, 0.8146], ["O", 0.166, 0.8536, 0.7058], ["O", 0.4184, 0.2905, 0.4529], ["O", 0.8909, 0.6259, 0.5939], ["O", 0.1954, 0.8028, 0.3188], ["Zr", 0.2213, 0.042, 0.6656], ["O", 0.7499, 0.2127, 0.705], ["O", 0.1022, 0.3735, 0.6857], ["O", 0.6739, 0.204, 0.383], ["O", 0.226, 0.7132, 0.4401], ["Ta", 0.2533, 0.5261, 0.6511], ["O", 0.4262, 0.4581, 0.5182], ["O", 0.6237, 0.4202, 0.3946], ["O", 0.5784, 0.2599, 0.7786], ["O", 0.4948, 0.0754, 0.6676], ["O", 0.3344, 0.6552, 0.7856], ["O", 0.6612, 0.1523, 0.2203], ["O", 0.4403, 0.5764, 0.6166], ["O", 0.054, 0.0304, 0.7063], ["O", 0.7358, 0.7603, 0.5984], ["O", 0.4933, 0.9056, 0.2768], ["Zr", 0.6324, 0.1329, 0.2936], ["Zr", 0.287, 0.7848, 0.7543], ["Zr", 0.3982, 0.8676, 0.4699], ["O", 0.0956, 0.7082, 0.7977], ["H", 0.7022, 0.8916, 0.1893], ["H", 0.6318, 0.0742, 0.1975], ["H", 0.1999, 0.5661, 0.1943], ["H", 0.2213, 0.039, 0.201], ["H", 0.55, 0.5609, 0.9017], ["H", 0.3272, 0.8838, 0.8872], ["H", 0.4612, 0.2875, 0.898], ["H", 0.6765, 0.8913, 0.9035]]}, "definitions": "The barrier for holes is the channel's valence edge less the insulator's, and that for electrons is the insulator's conduction edge less the channel's. By our own rule, the glass's valence edge passes over one filled level for every 20 anions, which in oxides usually puts it 0.2 to 0.7 eV under the highest, and with nitrogen can put it further. Its conduction edge passes over up to as many empty levels that are spread over fewer than ten atoms.", "run_times": ["r²SCAN and HSE06 on the channel in our DFT code, 2 runs (3 to 12 atoms): 22 to 28 s each on 16 vCPUs (AMD EPYC, Intel Xeon).", "melt, quench and vibrations of the glass with PET-MAD, 6 runs (93 atoms): 1,764 to 1,951 s each on 4 vCPUs (AMD EPYC).", "r²SCAN relaxation of the glass in our DFT code, 6 runs (93 atoms): 109 to 373 s each on 16 vCPUs (AMD EPYC, Intel Xeon).", "levels of the glass in our DFT code, once with HSE06 and twice with dielectric-dependent PBE0, 6 runs (93 atoms): 173 to 375 s each on 16 vCPUs (AMD EPYC).", "melt and quench of the film with PET-MAD, 16 runs (136 atoms): 1,076 to 2,406 s each on 4 vCPUs (AMD EPYC, Intel Xeon).", "relaxation of the sheet on the film with PET-MAD and D3, 16 runs (172 atoms): 397 to 988 s each on 4 vCPUs (AMD EPYC).", "r²SCAN+rVV10 relaxation of the stack in our DFT code, 16 runs (172 atoms): 67 to 182 s each on 16 vCPUs (AMD EPYC, Intel Xeon)."]}